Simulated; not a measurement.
{"step": "Cu(hfac)(vtms)* → Cu(hfac)* + vtms*", "covered_by": "CH3*, 10 in the cell, or 5.5 a nm²", "abbreviations": {"vtms": "vinyltrimethylsilane, SiC5H12", "hfac": "hexafluoroacetylacetonate, C5HO2F6"}, "face": "θ-CuAl₂(001)", "about": "Part of a network of reactions for the thermal atomic layer deposition of CuAl2 on itself. The slab was cut from the crystal at rev-vdW-DF2's lattice (a = 6.044, c = 4.870 Å), and is 7.1 Å thick, with its lowest 55% of atoms held and Al outermost. In rev-vdW-DF2 it had the lowest surface energy of 29 endings of 9 low-index faces that aren't polar, each in its smallest cell, at chemical potentials midway between those of the film's equilibria with its two neighbouring solids. In rev-vdW-DF2's tests of this slab with Cl, CO and an adatom, a finer k-mesh than the energies' moved an energy of adsorption by up to 0.07 eV (5.8%), a wider cell (where the site was the same) by 0.02 eV (1.8%), and more held layers by 0.10 eV (8.0%), where the percentages are of those energies' mean size. The film is taken to be this form of the crystal, though it may grow in another, or be amorphous.", "method": "Plane-wave PAW DFT in our DFT code. rev-vdW-DF2 made the structures and vibrations, from starts that learned potentials proposed, and r²SCAN+rVV10, optB88-vdW and RPBE are single points on those structures. optB88-vdW is close kin to rev-vdW-DF2, so their agreement shows little. RPBE has no dispersion, so it binds large fragments too weakly, to the slab and to each other. A star marks what is adsorbed. Energies are electronic, with no zero-point energy unless they say so. PET-MAD ran with D3 dispersion. The slab is Al80Cu30, with its lowest 60 atoms held, in a cell of 1.83 nm² by 27.5 Å, with a dipole correction. Its k-mesh is 2×2 shifted for structures and 3×3 for energies, which are extrapolated from a Gaussian smearing of 0.2 eV. Each energy had a search for lower electronic states. rev-vdW-DF2's also tested for a magnet, and the other methods have spin only where it found one. In a bond or a structure the slab's atoms are marked (s) and the layer's (l), and z is from the slab's highest atom under the layer alone. Atoms count as bonded within 1.22 times the sum of their covalent radii plus 0.1 Å, and hollows of different stacking aren't told apart. Wavenumbers are with the slab held still, so by the reduced mass the stretch of a bond to one of its atoms is too low, by up to about half where that atom is much the lighter. The layer is held still too, so the stretch of a heavy atom's bond to one of its light atoms can be several times too low. The layer's copies are spectators, and whatever the equation names is added to them. Every structure has that same count, which stay whole on the slab but are arranged anew, and its energy is taken against the layer alone, as its own search arranged it, which needn't be the lowest way. What is added can squeeze the spectators into the rest of a small cell, which can cost more than on a wide face at this coverage. Only a metal atom that is added, bare or in a complex, may bond to spectators, and not if one of its ligands is their like. Any other bond to one counts as another species, and so as another step. Whether such a layer would form, or last at a process's temperature, isn't tested here. Each reactant and product is at its lowest found, in a cell of its own with the whole layer. But Cu(hfac)(vtms)* was sought by landing the free molecule, so a lower form may lie behind a barrier. A path may pass through such a form, and the values still count from the given one.", "the_layer_alone_in_rev-vdW-DF2": {"copies_by_their_bonds": {"C to 1 Al": 10}, "it_rebuilds_the_face": "It moves atoms of the slab by up to about 0.9 Å."}, "search": "The learned potential PET-MAD began 32 scans, tried tops in 112 further arrangements of the spectators, and refined the lowest. DFT tried 3 of its lowest paths, and a lower one may exist. Moves between sites, of the spectators too, are taken to be faster than the step.", "known_errors": ["Against 15 barriers of small molecules on Ru, Rh, Ir and NiAl, derived from measurements (three are those of functionals that match molecular beams, one of them RPBE), the mean absolute error was 0.41 eV (46% of the mean size) in rev-vdW-DF2, 0.50 (55%) in r²SCAN+rVV10, 0.35 (39%) in optB88-vdW and 0.16 (18%) in RPBE. On average rev-vdW-DF2 put the 7 from the gas 0.56 eV (77%) too low, the 5 splittings on the surface 0.29 eV (31%) too low and the 3 recombinations 0.28 eV (22%) too high. In rev-vdW-DF2, 29 differences between them of over 0.2 eV (0.87 on average) were 58% off, and 86% had the right sign. So rev-vdW-DF2 missed our pass mark (0.2 eV and 25%, with differences under 50% off and 85% right in sign). RPBE met it. Trends between faces are barely tested. No measured case had a halogen, a precursor or a large ligand, or was on Mo or a silicide.", "In all 26 whole reactions that were checked against tabulated enthalpies (of metal halides, carbonyls and RuO₄), all four methods put the way from the gaseous precursor to the film too far uphill, by a mean 1.6 to 1.9 eV a molecule (47% to 57% of the mean size). Their spread doesn't show this error, and how it's shared among the steps is unknown.", "That check is of clean faces. Among spectators only two values were checked, water's binding among O on Ru and CO's barrier to burning among O on Rh (with 0.44 of a layer, against the measured 0.5), and the mean absolute error was 0.18 eV (20% of the mean size) in rev-vdW-DF2, 0.33 (37%) in r²SCAN+rVV10, 0.18 (21%) in optB88-vdW and 0.27 (30%) in RPBE. These are too few for a pass.", "A lower arrangement may exist. A fragment that is no step's reactant has seldom had such a start.", "Of 161 random states and tops on covered faces, a search twice as long from another seed found one lower by over 0.1 eV for 29 (18%), by 1.12 eV at most, and only a higher one for 25. It found one for 1 of the 2 that had none.", "In 14 random cases with no spin in the narrower cells, VASP's r²SCAN+rVV10 gave the saddles' heights over their two ends within 0.008 eV of this program's on average (1.0% of their mean size), and 0.04 eV at worst."], "outcome": "The top is a saddle that was converged on DFT's forces, with a negative curvature along its mode. DFT relaxations from its two sides gave the structures before and after it. Those could stop at 0.05 eV/Å, so either may be a shelf and no true minimum.", "top_above_the_reactants_eV": {"covered": {"rev-vdW-DF2": 1.16, "r²SCAN+rVV10": 1.42, "optB88-vdW": 1.14, "RPBE": 0.69, "range": "0.73 eV, 66% of their mean size (0.28 eV without RPBE)"}}, "top_above_the_free_molecule_eV": {"covered": {"rev-vdW-DF2": -0.99, "r²SCAN+rVV10": -1.12, "optB88-vdW": -1.44, "RPBE": 2.12, "range": "3.56 eV, 251% of their mean size (0.45 eV without RPBE)", "signs": "differ, but only by RPBE's"}}, "entrance": "PET-MAD pressed the molecule through the layer onto the slab and lifted it off in several ways, and DFT relaxed only the highest point of the lowest one or two, with the height of its centre held and springs that keep its bonds from stretching far, which can raise it. A point whose layer then moved by over 0.8 Å is passed over, so the easiest way in may be lower. It lay 4.8 Å from the slab, and at -0.20 eV against the free molecule in rev-vdW-DF2. So no clear barrier over the gas was seen, but the potential may hide one further in. The layer moved by up to 0.3 Å in that relaxation, so a point further in may lie higher.", "rates": {"about": "By transition-state theory, at kT/h over the highest in free energy of the top and the two sides, with no tunnelling, diffusion or count of equivalent paths. Where two fragments meet, a constant is per site, and is to be multiplied by both coverages. The adsorbate's atoms vibrate harmonically on a rigid slab, with imaginary modes and those under 50 cm⁻¹ raised to that, which understates the entropy of what is loosely bound. They leave out the layer's own vibrations and the entropy of its arrangements. The products apart have no energy here, so no rise to them is counted.", "°C": [200, 300, 400], "forward": {"rev-vdW-DF2_zero_point_change_to_the_top_eV": -0.06, "rev-vdW-DF2_prefactor_over_the_top_at_300_°C_per_s": "8.8e+13", "log10_rate_constant_per_s": {"rev-vdW-DF2": [2.1, 4.2, 5.7], "r²SCAN+rVV10": [-0.6, 2.0, 3.8], "optB88-vdW": [2.4, 4.4, 5.9], "RPBE": [7.1, 8.4, 9.2], "range": [7.7, 6.4, 5.4], "range_without_RPBE": [3.0, 2.4, 2.1]}}, "from_the_gas": {"about": "Of an ideal gas that is trapped at every collision, and then either leaves or takes this step, on 15 sites a nm². It assumes a free way to where the path begins, which may be a ready hole in the layer, so the real chance may be orders of magnitude lower.", "collisions_per_site_and_s_at_10_Pa": [4200.0, 3800.0, 3500.0], "log10_chance_per_collision_if_the_way_in_is_free": {"rev-vdW-DF2": [0.0, 0.0, 0.0], "r²SCAN+rVV10": [0.0, 0.0, 0.0], "optB88-vdW": [0.0, 0.0, 0.0], "RPBE": [-29.1, -25.0, -22.2], "range": [29.1, 25.0, 22.2], "range_without_RPBE": [0.0, 0.0, 0.0]}}}, "in_rev-vdW-DF2": {"apart": {"Cu(hfac)(vtms)*": "Cu to 2 Al; O to 1 Al (×2); C to 1 Al"}, "along_the_path": {"before": {"eV_against_the_top_on_the_structures_mesh": -1.19, "parting_Cu1–C2_Å": 2.07, "bonded": "Cu to 2 Al; O to 1 Al (×2); C to 1 Al"}, "top": {"eV_against_the_top_on_the_structures_mesh": 0.0, "parting_Cu1–C2_Å": 3.49, "bonded": "Cu to 4 Al and 1 Cu; O to 1 Al (×2); C to 1 Al"}, "after": {"eV_against_the_top_on_the_structures_mesh": -1.3, "parting_Cu1–C2_Å": 4.37, "bonded": "Cu to 5 Al and 2 Cu; O to 2 Al; C to 1 Al; O to 1 Al"}}, "at_the_top": {"bonds_to_the_slab_Å": {"Cu1–Al(s)": [2.25, 2.35, 2.36, 2.79], "Cu1–Cu(s)": [2.63], "O20–Al(s)": [1.84], "C21–Al(s)": [2.2], "O25–Al(s)": [1.78]}, "own_bonds_Å": {"C2–C5": 1.34, "C5–Si7": 1.88, "Si7–C8": 1.88, "Si7–C12": 1.88, "Si7–C16": 1.88, "Cu1–O20": 2.03, "O20–C21": 1.44, "C21–C22": 1.48, "C22–C24": 1.36, "C24–O25": 1.33, "C24–C26": 1.52, "C26–F27": 1.36, "C26–F28": 1.36, "C26–F29": 1.35, "C21–C30": 1.53, "C30–F31": 1.36, "C30–F32": 1.36, "C30–F33": 1.37}, "bader_charge_e": "not given, as its basins were doubtful", "work_function_eV": {"the_layer_alone": 4.52, "with_it": 4.84}, "wavenumbers_cm-1": "24 34 35 42 47 56 57 64 69 72 78 83 93 98 110 133 137 144 154 163 167 177 183 185 207 222 224 228 245 264 288 323 340 348 353 394 475 480 497 500 512 555 567 601 617 648 654 664 676 678 680 726 748 748 778 833 834 835 847 852 933 937 972 996 1007 1040 1053 1074 1105 1147 1162 1231 1234 1236 1241 1246 1380 1385 1401 1403 1406 1414 1415 1423 1583 1597 2938 2939 2941 2942 2990 3005 3009 3013 3015 3020 3025 3076 3091", "to_the_nearest_spectators_Å": ["F32–H(l) 2.17", "H23–H(l) 2.34", "F27–H(l) 2.39"], "structure_Å": "Cu1 0.00 0.00 0.17; C2 0.71 -0.79 3.50; H3 0.80 -0.16 4.39; H4 0.98 -0.30 2.55; C5 0.27 -2.05 3.55; H6 0.19 -2.60 2.59; Si7 -0.21 -2.95 5.13; C8 -1.84 -3.84 4.87; H9 -1.75 -4.60 4.07; H10 -2.65 -3.15 4.59; H11 -2.15 -4.37 5.78; C12 -0.35 -1.71 6.53; H13 0.60 -1.18 6.70; H14 -0.61 -2.21 7.47; H15 -1.12 -0.95 6.32; C16 1.12 -4.23 5.53; H17 2.11 -3.75 5.64; H18 0.88 -4.74 6.48; H19 1.20 -4.99 4.75; O20 -0.14 1.75 1.20; C21 -1.23 2.54 1.70; C22 -2.35 1.81 2.34; H23 -2.89 2.44 3.05; C24 -2.78 0.52 2.35; O25 -2.41 -0.54 1.63; C26 -3.77 0.11 3.43; F27 -4.76 -0.69 2.93; F28 -3.15 -0.62 4.39; F29 -4.38 1.15 4.04; C30 -0.59 3.40 2.79; F31 0.01 2.65 3.75; F32 -1.48 4.21 3.42; F33 0.40 4.22 2.29; Al(s) -0.10 0.08 -2.62; Cu(s) 2.11 0.29 -1.38; Al(s) 0.41 2.22 -0.48; Al(s) -2.18 -0.86 -0.11; Al(s) 0.85 -1.99 -0.44; Al(s) -2.07 3.61 -0.03; H(l) -2.62 5.84 2.55; H(l) -4.92 3.22 2.18; H(l) -6.29 1.03 2.26"}}, "notes": ["The clean face's top is no saddle.", "Past the top further bonds part, to give Cu* + vtms* + hfac*, so the path doesn't end at the equation's products.", "In RPBE the reactant lies above the free molecule at this structure, so barriers and rates from that state mean little there."], "doubts": ["Some of these results are doubtful; see the notes after them."], "notes_on_the_results": {"doubts": ["Cu(hfac)(vtms)*, with the layer, moves an atom of the slab by about 0.92 Å, so it doesn't simply lie on the face as that was cut.", "On PET-MAD 8 of 56 starts of Cu(hfac)(vtms)* broke up, so it may split where it reaches the slab, as most of those starts put it in a ready hole in the layer. Its state is only the lowest that stayed whole.", "On PET-MAD 40 of 112 starts of Cu(hfac)(vtms)* on the clean face broke up, so it may split as it lands. Its state is only the lowest that stayed whole.", "On a rigid slab the saddle has no imaginary mode, so its lowest one is left out of the rates.", "The top, with the layer, moves an atom of the slab by about 0.96 Å, so it doesn't simply lie on the face as that was cut."]}, "run_times": ["a search for a fragment's layers with the learned potential PET-MAD (210 atoms): 7,570 s on 16 vCPUs (AMD EPYC).", "anneals by molecular dynamics, and relaxations with a learned potential, and not DFT (150 atoms): 163 s on one shared H100.", "relaxations with a learned potential, and not DFT (150 atoms): 1 s on one shared H100.", "rev-vdW-DF2 relaxation of a slab in our DFT code, 5 runs (150 atoms): 147 to 384 s each on 16 vCPUs (AMD EPYC, Intel Xeon).", "rev-vdW-DF2 single point on a slab in our DFT code, with a search for lower electronic states, 4 runs (150 to 183 atoms): 48 to 423 s each on 16 vCPUs (AMD EPYC, Intel Xeon).", "a search for a fragment's poses with the learned potential PET-MAD (143 atoms): 3,573 s on 16 vCPUs (AMD EPYC).", "a search for a step's saddles with the learned potential PET-MAD, 2 runs (143 to 183 atoms): 3,593 to 4,253 s each on 16 vCPUs (AMD EPYC).", "a search for a fragment's poses among spectators with the learned potential PET-MAD (183 atoms): 3,169 s on 16 vCPUs (AMD EPYC).", "rev-vdW-DF2 search for a saddle and its ends in our DFT code, with the learned potential PET-MAD choosing the steps (183 atoms): 3,227 s on 16 vCPUs (Intel Xeon).", "r²SCAN+rVV10 single point on a slab in our DFT code, with a search for lower electronic states, 2 runs (150 to 183 atoms): 311 to 453 s each on 16 vCPUs (AMD EPYC, Intel Xeon).", "optB88-vdW single point on a slab in our DFT code, with a search for lower electronic states, 2 runs (150 to 183 atoms): 81 to 104 s each on 16 vCPUs (AMD EPYC).", "RPBE single point on a slab in our DFT code, with a search for lower electronic states, 2 runs (150 to 183 atoms): 63 to 173 s each on 16 vCPUs (AMD EPYC, Intel Xeon).", "rev-vdW-DF2 force constants of an adsorbate by finite differences in our DFT code, 6 runs (183 atoms): 939 to 2,321 s each on 16 vCPUs (AMD EPYC, Intel Xeon)."]}